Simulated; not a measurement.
{"formula": "Zr3SnO8", "space_group": "P-43m", "property": "orbital make-up of the electronic states", "method": {"name": "r²SCAN, with Löwdin's projections of the states", "program": "our DFT code", "known_error": "In our tests on 61 crystals, our DFT code and VASP agreed within 0.05 eV on a centre and 1 point on a share nine times in ten, but another choice of orbitals often changes a share by 10 to 60% of itself, and typically moves a centre by 0.1 eV, or by 0.3 for an early metal's d and 0.7 for a metal's p."}, "notes": ["Our DFT code projects the states on free atoms' orbitals, made orthogonal by Löwdin's method, and our own script averages over energy, so counts and shares are approximate.", "A shell's centre is the mean energy of the middle 80% of its filled states, over all its element's atoms, and its marks are the means around their 10% and 90% points. Its count includes its share of the bonds, so a formally empty shell has one too.", "What a shell has below the lowest energy that is counted, as in the 2s bands of N, O and F, is left out, so its count can be short.", "Energies are from the valence-band top, and states are counted down to −12 eV, or −17 for Sn 5s. A shell may have gaps between its marks, so its centre is a mean and needn't be a level. Weight in a distant band can pull a mark far out, and the centre too.", "The shares of the highest filled and the lowest empty state are means over any states that are degenerate with them. Those within 0.3 eV can differ, since a flatter band nearby can outweigh that state.", "The rest of the states lies in shells that aren't named, such as most elements' outer s, or in no orbital, as between the atoms. Most metals' empty p shells aren't projected on, so their neighbours' counts and shares take in part of that weight.", "These states are calculated without spin–orbit coupling, which would split Sn 5p.", "The remaining notes are on the crystal's structure and ground state.", "The gap in r²SCAN is typically 20 to 30% too narrow, by our tests."], "values": {"filled_shells": {"Zr 4d": {"electrons_per_atom": 1.7, "centre_eV": -2.99, "lower_mark_eV": -4.7, "upper_mark_eV": -0.9}, "Sn 5s": {"electrons_per_atom": 0.6, "centre_eV": -5.93, "lower_mark_eV": -6.6, "upper_mark_eV": -3.0}, "Sn 5p": {"electrons_per_atom": 0.9, "centre_eV": -3.71, "lower_mark_eV": -4.8, "upper_mark_eV": -1.4}, "O 2p": {"electrons_per_atom": 5.0, "centre_eV": -2.12, "lower_mark_eV": -4.4, "upper_mark_eV": -0.4}}, "shares_within_0.3_eV_of_the_valence_band_top_percent": {"O 2p": 96, "Zr 4d": 2, "the rest": 2}, "shares_within_0.3_eV_of_the_conduction_band_bottom_percent": {"Zr 4d": 83, "O 2p": 12, "Sn 5s": 2, "the rest": 3}, "shares_of_the_highest_filled_state_percent": {"O 2p": 98, "Zr 4d": 1, "the rest": 1}, "shares_of_the_lowest_empty_state_percent": {"Zr 4d": 81, "O 2p": 15, "the rest": 4}}, "structure": {"cell": {"a": 5.128}, "sites": [["Zr", "3c", 0, 0.5, 0.5], ["Sn", "1a", 0, 0, 0], ["O", "4e", 0.2219, 0.2219, 0.2219], ["O", "4e", 0.711, 0.711, 0.711]], "relaxed_in": "r²SCAN", "starting_structure": "a calculated one from the Alexandria database"}, "ground_state": {"method": "r²SCAN", "program": "our DFT code", "energy_above_hull_meV_per_atom": 48, "magnetic_order": "none"}, "run_times": {"this_property": ["Our DFT code, r²SCAN single point with density of states (12 atoms, 5×5×5 k-mesh, 11×11×11 k-mesh for the density of states): 8 s on 16 vCPUs (AMD EPYC)."]}}